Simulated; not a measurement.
{"formula": "ScRh6Sb4", "space_group": "P-6m2", "property": "optical response and colour of a metal", "method": {"name": "r²SCAN", "program": "dft", "known_error": "In our tests on 21 metals, its reflectance near 633 nm missed the measured one by 4 percentage points in the median, but by 19 to 28 in copper, TiN and AuAl₂, and in an earlier test by 38 in VN."}, "notes": ["The spectrum is that of independent particles, without local fields or spin–orbit coupling. The free electrons' damping isn't calculated, but taken as 0.1 eV. The transitions between bands are smeared by 0.1 eV, and their lifetimes, which would smooth peaks and dips, are left out.", "A reflectance is a flat surface's at normal incidence, and the colour is that of its mirror reflection in daylight. They and ε are means over polarisations. The film is free-standing and has that mean ε, and the sunlight is AM1.5G. The sphere is far smaller than the wavelength, and a value for a range is a mean over photon energy.", "The lowest plasmon is taken as the first energy at which ε₁ rises through zero with an ε₂ under 2, or under 5 if that zero is sharp. The strongest peak of energy loss can lie far higher. Over 8 eV ε₁ often grazes zero, so the plasmon can be many eV wide, and another zero could have counted. Its energy hasn't been tested against measurement."], "structure": {"cell": {"a": 7.616, "c": 3.889}, "sites": [["Sc", "1a", 0, 0, 0], ["Rh", "3j", 0.5343, 0.4657, 0], ["Rh", "3k", 0.1959, 0.8041, 0.5], ["Sb", "1c", "1/3", "2/3", 0], ["Sb", "3k", 0.812, 0.188, 0.5]], "relaxed_in": "r²SCAN", "starting_structure": "a calculated one from the Alexandria database"}, "values": {"unscreened_plasma_energy_of_free_electrons_eV": 2.46, "least_unscreened_plasma_energy_over_polarisations_eV": 2.38, "polarisation_of_plasmon_and_onset": "none, as they are those of the mean ε", "lowest_plasmon_eV": 19.57, "interband_onset_eV": null, "reflectance_percent": {"450 nm": 46, "550 nm": 49, "633 nm": 51, "650 nm": 52}, "permittivity_at_633_nm": {"ε1": 4.8, "ε2": 20}, "interband_ε2": {"0.5 eV": 33, "0.75 eV": 32, "1 eV": 23, "1.25 eV": 21, "1.5 eV": 23, "2 eV": 20, "3 eV": 14, "5 eV": 8.4}, "colour_CIELAB": {"L*": 76, "a*": -1, "b*": 2, "C*": 2}, "sunlight_absorbed_by_an_opaque_piece_percent": 49, "daylight_through_a_10_nm_film_percent": 23, "width_of_hyperbolic_range_eV": 0.0, "absorption_of_a_small_sphere_in_water_um2_per_um3": {"400 to 700 nm": 13, "700 to 1350 nm": 4.8}, "mean_interband_ε2_from_800_to_2500_nm": 25}, "ground_state": {"method": "r²SCAN", "program": "dft", "energy_above_hull_meV_per_atom": 86, "magnetic_order": "none"}, "notes_on_the_results": {"notes": ["The free electrons' plasma energy is 2.46 eV (2.4 across c and 2.6 along c). The mean ε₁ first rises through zero at 0.57 eV, but with an ε₂ of 33 that is too damped to count as a plasmon. The lowest zero that is sharp, or has little loss, is the plasmon at 19.57 eV.", "The mean ε₂ of the transitions between bands is already over 1 at 0.3 eV, the lowest energy that is looked at, so no onset is given. A clear window, in which it stays under 1 just above the plasmon, is looked for only where the plasmon lies under 5 eV.", "At 633 nm, depending on the polarisation, it reflects 52% across c and 49% along c, a contrast of 2 points by the unrounded values.", "The absorption of a small sphere of it in water has no strong, clear peak between 0.5 and 5 eV, but rises to 56 μm² per μm³ by 5 eV. The sphere's plasmon needs ε₁ near −3.5 and a small ε₂.", "From 4.93 eV to 5.41 eV, ε₁ is negative for one polarisation and positive for another, and that is the widest of several such stretches. But to count as hyperbolic it has to be larger in size than ε₂ in both, and no such range is 0.05 eV wide. Within that stretch it comes nearest at 5.08 eV, where ε is −1.4 + 8.3i across c and 0.86 + 7.8i along c."]}, "run_times": {"this_property": ["r²SCAN single point with independent-particle optics (11 atoms, 396 k-points, 181 bands, k·p interpolation between the k-points): 3.4 min on 4 vCPUs (Intel Xeon)."]}}